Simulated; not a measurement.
{"formula": "Er3CuSnS7", "space_group": "P6_3", "property": "large polarons", "method": {"name": "r²SCAN, by Fröhlich's model and Feynman's solution of it, from the band masses, the Born charges and the vibrations at Γ", "program": "our DFT code", "known_error": "In our tests on six simple semiconductors and halides, the electrons' coupling lay within 20% of the value that follows from measurements in five (listed by Devreese, arXiv:cond-mat/0004497) and was half of it in CuCl (whose measured phonon we took from memory), and holes, edges of d or f bands and compounds of Pb, Bi or Po weren't tested; none of those tests used our PAW files with 4f in the core."}, "notes": ["Spin–orbit coupling is left out. Where an edge is made of the levels of Sn, other than s levels, it can change that carrier's mass severalfold, and the other values change with the mass.", "With 4f held in the core, the band edges are those of the other electrons, and the real crystal may have a 4f level between them.", "Masses are in electron masses, at the polar phonons' energy from each band edge, and α is the Fröhlich coupling. The model leaves out short-range forces, which can trap a carrier whatever its α.", "Here k is in the reciprocal vectors of the cell that is given.", "The remaining notes are on the crystal's structure and ground state.", "Er is calculated as trivalent, with its 4f electrons held in the core, so their moment and levels are left out. Its PAW file is pslibrary's, regenerated with an added f projector that was set by agreement with VASP.", "r²SCAN puts Cu's and Ag's filled d levels too high, so such a compound's gap is typically 0.6 to 1.1 eV too narrow, and can close.", "The ground state's values with spin–orbit coupling are our DFT code's without it, plus the changes that VASP finds in r²SCAN, since our DFT code can't add it with our PAW files that hold 4f electrons in the core."], "structure": {"cell": {"a": 9.634, "c": 6.234}, "sites": [["Er", "6c", 0.1553, 0.3604, 0], ["Cu", "2a", 0, 0, 0.1217], ["Sn", "2b", "1/3", "2/3", 0.4358], ["S", "2b", "1/3", "2/3", 0.8182], ["S", "6c", 0.0817, 0.5592, 0.2521], ["S", "6c", 0.1191, 0.2628, 0.5859]], "relaxed_in": "r²SCAN", "starting_structure": "a calculated one from the Materials Project"}, "values": {"electron_frohlich_coupling": 1.34, "electron_polaron_binding_meV": 43, "electron_polaron_mass_m_e": 0.82, "hole_frohlich_coupling": 1.62, "hole_polaron_binding_meV": 52, "hole_polaron_mass_m_e": 1.3, "mean_longitudinal_polar_phonon_meV": 31}, "ground_state": {"method": "r²SCAN", "program": "our DFT code", "energy_above_hull_meV_per_atom": 31, "magnetic_order_without_4f_moments": "none"}, "notes_on_the_results": {"notes": ["ε∞ is 7.15 and ε₀ is 15.6, and 1/ε∞ − 1/ε₀, as a mean over directions, is 0.0758. The longitudinal polar modes that screen most lie between 15 and 46 meV. One mean stands for them only roughly.", "Electrons, at a point near k = (0, 0, 0.36): the conductivity mass is 0.62, and α uses ⟨√m⟩² = 0.70. Summed over the polar modes, α is 1.34, and with a mean phonon of 32 meV the length √(ħ/2mω) is 13.2 Å. The polaron is bound by 43.1 meV, and its mass is 0.82. With the band's anisotropy, the coupling is taken to add to the polaron's mass as α = 1.55 would in a round band. By direction and band, the masses run from about 0.32 to 1.2 or more, so one mass stands for them only roughly.", "Holes, at a point near k = (0, 0, 0.33): the conductivity mass is 0.96, and α uses ⟨√m⟩² = 1.0. Summed over the polar modes, α is 1.62, and with a mean phonon of 31 meV the length √(ħ/2mω) is 10.9 Å. The polaron is bound by 51.8 meV, and its mass is 1.3."]}, "run_times": {"this_property": ["Our DFT code, r²SCAN DFPT Γ-point phonons, permittivity and Born charges with their ground state (24 atoms, 45 k-points, 288-point k-mesh for the field's response in a reduced basis): 19 min on 16 vCPUs (AMD EPYC).", "Our DFT code, r²SCAN single point with band energies, 2 runs (24 atoms, 36 k-points): 29 s (bands at 63 k-points) and 64 s (bands at 64 k-points) on 16 vCPUs (Intel Xeon).", "Our DFT code, r²SCAN single point with band energies (24 atoms, 36 k-points, bands at 1 k-point): 15 s on 4 vCPUs (Intel Xeon).", "Together these used 5.4 vCPU-hours."]}}